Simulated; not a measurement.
{"title": "Electromigration: the electrons' wind on dissolved In as it jumps into a vacancy of Ru", "method": "Plane-wave PAW DFT, at 570 eV with a Fermi–Dirac smearing of 0.1 eV and no spin–orbit coupling, in a cell of 72 sites at the cold lattice. r²SCAN relaxed this named jump's ends, from shaken starts, and its path, by a nudged elastic band of five images, and searched its start and top for lower electronic states. Other routes through the crystal weren't searched here. On a spline through that band, and with no further relaxation, 9 images (half of them by symmetry) gave self-consistent Hamiltonians on 6×6×6 k-points, which the program projected on s, p and d orbitals on 2×2×2. The highest energy is that of a parabola through the top three. The wind is from our own script, and not from that program. It sets each Hamiltonian into the infinite crystal, solves for the scattered waves at the Fermi level (broadened by 0.06 eV) to all orders, fills them as a current would with one relaxation time for all, and sums their work on the atom and its yielding neighbours. Between images it interpolates the Hamiltonians by a cubic, and takes more points of that wherever the force peaks. PBEsol, RPBE and LAK take the same path, scaled to each one's own volume of the crystal, and start from the same spin state. This is a jump in the bulk, whereas atoms in a thin line mostly move along its boundaries and faces. LAK's energies aren't given.", "our tests": "From cells of 64 sites to ones of 108 or 125, r²SCAN's K changed by 1 to 11% for the own atoms of Al, Cu and Mo, by 9 µΩ·cm (over half of a value near zero) for Rh's, and by 40% for Ni in NiAl. From about 100 sites to twice as many, it changed by 7% for that jump and by 4% for one of Al in CuAl2. Twice as many images changed it by 2% or less for Mn in Cu and Nb in Al3Nb, by 3 and 12 µΩ·cm (17% and nearly all, of values near zero) for Ir in IrAl and Rh in RhSi, and by 6 to 48% for Co in Cu, Rh, Ir, W and Co2Si, whose electronic state seems to switch on the way. A band of 11 images changed it by at most 5% in five crooked jumps, and twice the broadening raised Mo's by 11%. On unrelaxed jumps in PBEsol, a rough second route through the program's own linear response gave the force at the top within about 15% in Cu and Al and 35% in Mo. The single relaxation time is untested, and matters most where electrons and holes nearly cancel.", "lab check": "This method missed its lab check. Against 14 firmly measured effective charges times resistivities, nearly all in noble or simple metals, the main method had the wrong sign in 1 (sodium, whose cold cell distorted), and erred by a factor of 1.7 on average, with a wrong sign counted as tenfold. Against 14 less certain ones it had the wrong sign in 4, and the factor was 3.3. In transition metals its sign was wrong in 3 of 4. Most measurements include the direct force, and laboratories differ severalfold. We found none for Ru, Mo, Rh, Ir, W or a compound.", "host": {"formula": "Ru", "structure": "hcp", "space group": "P6_3/mmc (194)", "a, b and c in r²SCAN, Å": [2.705, 2.705, 4.264]}, "jump": {"sites": "from the Ru site to another", "length, Å": 2.7, "in units of a, b and c": [1.0, 1.0, 0.0], "its path, in r²SCAN": "With its copies this jump leads only within layers."}, "result": {"about": "K is the current's work over the whole jump, divided by the jump's length, the charge e and the current density. It's negative where the atom is pushed along the electrons' flow, towards the anode, and K over the metal's resistivity is the wind's part of this jump's effective charge Z*. The field's direct force isn't in it. An element's measured Z* combines all the jumps that carry it through the crystal, and a solute's also has the flow of vacancies around it.", "the wind's coefficient K, in µΩ·cm, for a current along the jump": {"r²SCAN": 57, "PBEsol": 56, "RPBE": 58, "LAK": 59}, "K with the Fermi level 0.05 eV lower and higher, in r²SCAN": [58, 56], "direction": "As calculated, with the current along the jump, the wind pushes it against the electrons' flow in each method, and their range is 5% of their mean. K's real sign may be the opposite, since this method often had the wrong sign against the few, uncertain measurements in transition metals.", "the size of its mean force at 10 MA/cm², in r²SCAN, eV/µm": 0.057, "the highest energy over the start, with no current, eV": {"r²SCAN": 0.96, "PBEsol": 0.99, "RPBE": 0.86}, "rates": {"about": "The common logarithm of (kT/h) exp(−E/kT), per second, for this jump once the vacancy is there, with the highest energy as E. The prefactor is assumed, so it may be a power of ten or two off. In our tests, larger cells changed such barriers by up to 7%, or by up to about 2.5 powers of ten at 105 °C.", "105 °C": {"r²SCAN": 0.1, "PBEsol": -0.3, "RPBE": 1.4}, "400 °C": {"r²SCAN": 6.0, "PBEsol": 5.7, "RPBE": 6.7}}}, "along the path, in r²SCAN": {"the atom's progress along the jump at each image, Å": [0.14, 0.42, 0.72, 1.04, 1.35, 1.67, 1.99, 2.29, 2.57], "energy at each image, eV": [0.0, 0.17, 0.52, 0.84, 0.96, 0.84, 0.52, 0.17, 0.0], "K in each stretch between images, µΩ·cm": [70, 67, 59, 58, 58, 60, 67, 70], "its nearest atoms in r²SCAN, Å": {"at the start": ["2 Ru at 2.69", "3 Ru at 2.71", "1 Ru at 2.73", "2 Ru at 2.78", "1 Ru at 2.81", "1 Ru at 2.82", "1 Ru at 2.91"], "at the top": ["1 Ru at 2.48", "2 Ru at 2.53", "1 Ru at 2.58", "2 Ru at 2.90", "2 Ru at 2.91"]}, "the whole defect's resistivity, µΩ·cm per at.%": {"by our script, with Ziman's formula, along the jump": {"at the start": 11.3, "at the middle image": 11.9}, "at the start, as a mean over directions": {"by that formula": 11.9, "by the program's own solver, in r²SCAN": 11.6}}}, "series": ["The electrons' wind on dissolved In in conductors for wiring", "The electrons' wind on atoms that jump 2.70 Å into a vacancy of Ru"], "structures, in r²SCAN": {"crystal": {"primitive vectors, Å": [[2.7045, 0.0, 0.0], [-1.3523, 2.3422, 0.0], [0.0, 0.0, 4.2635]], "atoms, Å": ["Ru 0 1.5615 1.0659", "Ru 1.3523 0.7807 3.1976"], "supercell, in primitive vectors": [[2, 4, 0], [-4, -2, 0], [0, 0, 3]]}, "the jump's two sites, Å": [[0.0, 1.5615, 1.0659], [1.3523, 3.9036, 1.0659]], "the atom and its nearest at the start, from its first site": ["In 0.066 0.123 0", "Ru -0.004 1.621 2.228", "Ru -0.004 1.621 -2.228", "Ru -1.398 2.402 -0.001", "Ru 1.382 -0.78 2.191", "Ru 1.381 -0.781 -2.191", "Ru 2.79 -0.01 0", "Ru -1.367 -0.802 2.189", "Ru -1.366 -0.802 -2.189", "Ru -2.737 0.004 0", "Ru 1.364 -2.38 0", "Ru -1.379 -2.401 0", "Ru 2.669 1.576 2.125", "Ru 2.669 1.575 -2.125", "Ru -2.706 1.556 2.138", "Ru -2.706 1.554 -2.138", "Ru -0.001 -3.114 2.127", "Ru -0.001 -3.114 -2.127", "Ru -0.001 0.003 4.267", "Ru -0.001 0.003 -4.266"], "the atom and its nearest at the top, from its first site": ["In 0.788 1.111 0", "Ru 2.932 -0.132 0", "Ru -0.072 1.604 -2.33", "Ru -0.072 1.604 2.33", "Ru -1.448 2.399 0", "Ru 2.691 1.564 2.146", "Ru 2.691 1.564 -2.147", "Ru 1.343 -0.77 2.144", "Ru 1.343 -0.771 -2.145", "Ru 4.058 2.343 0", "Ru 1.353 -2.342 0", "Ru 1.372 3.866 2.133", "Ru 1.372 3.866 -2.132", "Ru -1.312 -0.781 2.134", "Ru -1.311 -0.781 -2.133", "Ru 0.032 4.66 -0.001", "Ru -2.667 -0.015 0", "Ru 2.73 4.696 0", "Ru -1.349 -2.369 0"]}, "run_times": ["r²SCAN relaxation of the perfect crystal (2 atoms): 9 s on 8 vCPUs (AMD EPYC).", "r²SCAN relaxations and nudged elastic band in the DFT code (71 atoms): 6,258 s on 16 vCPUs (Intel Xeon).", "r²SCAN single points along a jump, with their models in local orbitals, in the DFT code (71 atoms): 2,316 s on 16 vCPUs (Intel Xeon).", "PBEsol stresses of the perfect crystal, for its volume, in the DFT code (2 atoms): 14 s on 8 vCPUs (AMD EPYC).", "PBEsol single points along a jump, with their models in local orbitals, in the DFT code (71 atoms): 1,818 s on 16 vCPUs (AMD EPYC).", "RPBE stresses of the perfect crystal, for its volume, in the DFT code (2 atoms): 15 s on 8 vCPUs (AMD EPYC).", "RPBE single points along a jump, with their models in local orbitals, in the DFT code (71 atoms): 1,271 s on 16 vCPUs (AMD EPYC 9R45).", "LAK stresses of the perfect crystal, for its volume, in the DFT code (2 atoms): 19 s on 8 vCPUs (AMD EPYC).", "LAK single points along a jump, with their models in local orbitals, in the DFT code (71 atoms): 1,779 s on 16 vCPUs (AMD EPYC).", "r²SCAN residual resistivity in the DFT code, in which at least one calculation stopped for want of memory: 801 s on 16 vCPUs (Intel Xeon Platinum 8488C).", "r²SCAN residual resistivity in the DFT code (71 atoms): 23 s on one H100."]}